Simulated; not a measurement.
{"formula": "Cs", "space_group": "Fm-3m", "property": "relaxed structure and ground state", "method": {"name": "optB86b-vdW", "program": "VASP 6.6.1", "in_general": "The crystal is relaxed with density functional theory in VASP, a plane-wave PAW code, using optB86b-vdW, a nonlocal van der Waals functional, with spin. DFT starts from a learned potential's guess (PET-MAD or PET-OMat) where that lies near the starting structure, and from the starting structure too where the guess goes far. A few collinear magnetic orders are tried wherever a moment survives, and the relaxation keeps the starting symmetry unless such an order lowers it. All this is at 0 K, for perfectly ordered crystals, without zero-point energy, spin–orbit coupling or a Hubbard U. VASP gives the energies, forces and stresses, and our own optimiser moves the atoms and the cell, with the stress corrected for the finite cutoff."}, "structure": {"cell": {"a": 7.506}, "sites": [["Cs", "4a", 0, 0, 0]], "relaxed_in": "optB86b-vdW", "starting_structure": "a calculated one from the Materials Project", "before_relaxation": {"space_group": "Fm-3m", "cell": {"a": 7.897}, "sites": [["Cs", "4a", 0, 0, 0]]}}, "values": {"volume_Å3_per_atom": 105.74, "density_g_per_cm3": 2.09, "formation_energy_eV_per_atom": 0.002, "band_gap_eV": 0.0, "magnetic_order": "none"}, "notes_on_the_results": {"notes": ["Relaxed Cs: space group Fm-3m, 1 atom in the primitive cell, 105.74 Å³ per atom, 2.09 g/cm³", "Neighbours: Cs has 12 Cs at 5.31 Å [cuboctahedron].", "Formation energy: 0.002 eV per atom, from bcc Cs (space group Im-3m).", "Magnetism: no moments survive from a start with parallel spins.", "Band gap (optB86b-vdW): none, so it is a metal. The density of states at the Fermi level, averaged over about 0.1 eV, is 1.31 per eV per atom."]}, "run_times": {"this_calculation": ["VASP, optB86b-vdW single point (1 atom, 4×4×4 k-mesh, spin-polarised, light settings): 29 s on 16 vCPUs (Intel Xeon).", "The learned potential PET-OMat, finite-difference Hessian to precondition DFT's relaxation, 2 runs (1 atom): 8 to 10 s each on 4 vCPUs (AMD EPYC).", "VASP, optB86b-vdW relaxation, 2 runs (1 atom): 48 s (1,024 k-points, 3 steps) and 55 s (432 k-points, 4 steps) on 16 vCPUs (AMD EPYC).", "VASP, optB86b-vdW single point with band energies (1 atom, 432 k-points, bands at 45 k-points): 23 s on 16 vCPUs (Intel Xeon).", "Together these used 43 vCPU-minutes."]}}